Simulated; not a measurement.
{"formula": "Ni2Si", "space_group": "Pnma", "property": "the elastic constants, and the bulk, shear and Young's moduli", "method": {"name": "small strains, starting from the crystal as relaxed in LDA", "program": "our DFT code", "run_in": "LDA", "as_run": ["Our DFT code strained the relaxed crystal, in LDA."], "in_general": "The cell is strained slightly along each independent direction, its atoms are relaxed, and the elastic constants are read from the stresses, in the ground state's own method and magnetic order. The moduli are Hill's means for a dense polycrystal at 0 K. They say how a perfect crystal gives at first, and nothing of when it yields or breaks. Our DFT code, VASP or ABINIT gives the forces and stresses, and our own scripts fit the constants to them. Outside our DFT code they also relax the atoms, and they correct VASP's stress for its cutoff."}, "notes": ["Our DFT code strained the relaxed crystal, in LDA."], "structure": {"cell": {"a": 4.872, "b": 3.664, "c": 6.94}, "sites": [["Ni", "4c", 0.0421, 0.25, 0.2074], ["Ni", "4c", 0.1714, 0.25, 0.5604], ["Si", "4c", 0.2085, 0.25, 0.8868]], "relaxed_in": "LDA", "starting_structure": "a measured one from the Crystallography Open Database"}, "values": {"bulk_modulus_in_GPa": 235, "shear_modulus_in_GPa": 73, "Young's_modulus_in_GPa": 199}, "notes_on_the_results": {"notes": ["Elastic constants in GPa (atoms relaxed under strains of about 2%, x along a and y in the plane of a and b): C₁₁ = 286, C₁₂ = 179, C₁₃ = 172, C₂₂ = 395, C₂₃ = 193, C₃₃ = 382, C₄₄ = 62.9, C₅₅ = 62.0, C₆₆ = 74.1.", "A polycrystal, by Hill's mean: bulk modulus 235 GPa, shear modulus 73.2 GPa, Young's modulus 199 GPa, Poisson's ratio 0.36."]}, "run_times": {"this_calculation": ["Our DFT code, LDA relaxation in a fixed cell for the elastic constants, 6 runs (12 atoms, 2,660 k-points): from 1.8 min (4 steps) to 4.0 min (5 steps) on 16 vCPUs, summing to 15 min."]}}